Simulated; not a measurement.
{"formula": "Cd4Te3Se", "space_group": "P-43m", "property": "core-level shift in X-ray photoemission", "of": {"line": "Se 3d", "reference": "2H-NbSe₂, in space group 194"}, "method": {"name": "r²SCAN without spin–orbit coupling, with a core electron taken out of one atom in a supercell of 32 atoms, and the valence electrons relaxed (ΔSCF). Our own script subtracts the reference crystal's result", "program": "VASP 6.6.1, with our DFT code and pydefect 0.10.1 for a charged supercell's images", "known_error": "In our tests on 31 lines of mostly covalent crystals with a gap and no oxygen or halogen, it missed the measured shifts by 0.3 eV on average, usually too high, and by about 0.9 in diamond, AlN and ZnS, while in ionic oxides most shifts were about 1 eV too high."}, "notes": ["The hole leaves the supercell charged. The screening part includes a correction of +0.28 eV for its periodic images, with the electrons' permittivity of 7.3 that our DFT code gives in r²SCAN.", "Counted from the valence band's top, as the known error's measurements of such crystals are too, a shift tells as much of that top as of the atom's charge. Counted from the Fermi level, as most spectra are, the line would lie higher by up to that top's real distance from the conduction band. The top is r²SCAN's, whose error differs between kinds of state, so a small shift between two crystals with unlike tops may be the functional's.", "If the valence band's top is mainly of the p states of Te, spin–orbit coupling would raise it, and the shift with it, by tenths of an eV.", "A positive shift is a higher binding energy than the reference's. The initial-state part is from the level's depth in the ground state, and the screening part is positive where the hole is screened less well than in the reference. Satellites, vibrations and surfaces are left out.", "The level's depth is from the crystal's own cell, and the screening part from two runs of the supercell with the same settings, with the hole and without. There the hole's atom is a species of its own, and the others may have softer PAW files.", "The reference was calculated at its measured structure.", "The remaining notes are on the crystal's structure and ground state.", "Without spin–orbit coupling, a narrow gap in r²SCAN+rVV10 of a compound of Sb, Te, Hg or Tl can be too wide as well as too narrow.", "With spin–orbit coupling a gap in r²SCAN+rVV10 is usually too narrow, so it needn't be nearer the real one than the gap without."], "values": {"binding_energy_from_the_valence_band_top_eV": 53.38, "binding_energy_shift_eV": 0.28, "initial_state_part_eV": -0.24, "screening_part_eV": 0.52, "counted_from": "the valence band's top", "reference_counted_from": "the Fermi level"}, "structure": {"cell": {"a": 6.414}, "sites": [["Cd", "4e", 0.2409, 0.2409, 0.2409], ["Te", "3c", 0, 0.5, 0.5], ["Se", "1a", 0, 0, 0]], "relaxed_in": "r²SCAN+rVV10", "starting_structure": "an ordered model of a disordered alloy, made by putting other elements into a structure from the Materials Project or the Crystallography Open Database and relaxing it with the learned potential PET-OMat"}, "ground_state": {"method": "r²SCAN+rVV10", "program": "our DFT code", "energy_above_hull_meV_per_atom": 11, "magnetic_order": "none"}, "run_times": {"this_property": ["Our DFT code, r²SCAN DFPT permittivity and Born charges with their ground state (8 atoms, 128 k-points, 432-point k-mesh for the density and further k-points of its own for the field's response): 1.9 min on 16 vCPUs (AMD EPYC).", "pydefect, image-charge correction: 2 s on 4 vCPUs (AMD EPYC).", "Its runs, timed or not, include those on its reference."]}}